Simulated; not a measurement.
{"what": "Modifying a surface, as before an etch: OH replaced by F, on α-cristobalite SiO₂(101) with 4.9 single silanols per nm²", "coverage": "1 exchange in the cell, which is 0.6 per nm², or 1/4 for each (1×1) cell of the unreconstructed face", "series": "The coverage changes, through 1, 2, 4, 6 and 8 in the cell.", "method": "Plane-wave PAW DFT in our DFT code, with a smooth cutoff centred on 570 eV, a Γ-centred 2×2 mesh, a dipole correction, and Gaussian smearing of 0.02 eV, extrapolated to zero. Slabs and gases were relaxed in r²SCAN+rVV10. RPBE, rev-vdW-DF2 and HSE06 are single points on the r²SCAN+rVV10 structures and lattice, and of those only rev-vdW-DF2 has dispersion. The cell keeps the untreated lattice, so a modified layer can be strained. Energies have no zero-point, thermal or spin–orbit terms, and none is a barrier. Each slab's energy had a search for lower electronic states, spin-polarised ones included (a lighter one in HSE06). Each gas is the lowest of a few shapes, in each functional's own lowest spin, which needn't be the measured ground state.", "starting_surface": "H₁₆O₆₄Si₃₂, over 163.2 Å². The slab was cut from the bulk crystal, with two sheets of tetrahedra. Its lowest layers are held at the bulk's places, and their cut bonds are capped with H. Its top was annealed with the learned potential PET-MAD-S 1.6, and r²SCAN+rVV10 then chose among several forms.", "search": "Basin hopping with short anneals, on the learned potentials PET-MAD-XS and PET-MAD-S (1.6), which have no spin, tried 3,515 structures, with the added atoms on the surface, in its bonds and beneath it. The lowest structures with other added elements were also tried here, first on a learned potential. The surface's own atoms could move, but none was added or lost beyond the exchange, which fixes only the net composition. A structure didn't count if a molecule had come off (but for a hydride that hydrogen bonds hold), if two like added atoms had bonded, if one lay among the held atoms, or if it stood over 6 Å above the starting top. DFT calculated 10 of them and relaxed 8, with PET-MAD-S choosing the optimiser's steps. The lowest in this cell needn't be the real surface's form, nor one that it can reach.", "known_errors": "This surface's values haven't been checked against measurements. On elemental metals, r²SCAN+rVV10 overbound 14 measured adatoms by a mean 12% of their bonds (0.41 eV), and RPBE erred by 5%. Against nine measured enthalpies of reactions among main-group gases, the bare electronic energies were off by a mean 2% (0.16 eV) in r²SCAN+rVV10, 8% in RPBE, 5% in rev-vdW-DF2 and 2% in HSE06. Against four of tungsten's fluorides, which also lack spin–orbit coupling, r²SCAN+rVV10 overbound by a mean 7% (0.9 eV). Removal energies haven't been checked against measurements, and aren't etch rates. They can jump by several eV between coverages, with how well the hole heals. Of about 1,600 whose remaining atoms another calculation also reached, a fifth were over 10% lower with the rest in its lowest known form. RPBE's removal energies can be far below the others'. In one test each on Si, TiN and HfO₂, relaxing the slabs in RPBE at its own volume raised them by 1, 5 and 19% (up to 0.65 eV), which closed under a fifth of that difference. A second search, twice as hard and from another seed, ended over 0.05 eV a cell above or below the first in 3 of 78 plain overlayers, and in 33 of 76 rebuilt layers. Those 33 differed by a median 3% of the mean reaction energy (0.04 eV), and four by over 10%. On the same structures and one k-point, VASP differed from our DFT code by a mean 0.7% in both 173 reaction energies (0.01 eV) and 100 removal energies (0.03 eV).", "lowest_structure_in_r²SCAN+rVV10": "The added atoms lie on the surface, and break none of its back bonds.", "reaction_energies_eV (negative is downhill)": [{"reaction": "OH(surface) + HF(g) → F(surface) + H₂O(g)", "mean_from_the_starting_surface": {"r²SCAN+rVV10": -0.35, "RPBE": -0.45, "rev-vdW-DF2": -0.31, "HSE06": -0.39}, "methods_on_its_sign": "they agree"}, {"reaction": "OH(surface) + 1/2 F₂(g) → F(surface) + 1/2 O₂(g) + 1/2 H₂(g)", "mean_from_the_starting_surface": {"r²SCAN+rVV10": -0.68, "RPBE": -0.78, "rev-vdW-DF2": -0.6, "HSE06": -0.68}, "methods_on_its_sign": "they agree"}], "the_modified_layer": {"about": "All in r²SCAN+rVV10, as means over each group. For the surface's own atoms, two numbers are the values before and after the modification. Bonds are judged by distance. A back bond joins two of the starting surface's atoms, other than H and terminal groups, and counts as broken once it's 25% longer or another atom has gone into it. ICOHP (more negative for a stronger covalent bond, and not a bond energy) and the bond order ICOBI come from our DFT code's own, still provisional projection, and compare only between bonds of the same elements. Bader's charges are left out where their basins are in doubt. Löwdin's depend on the projection, and show only trends.", "added_atoms": [{"atoms": "1 F, bonded to 1 Si", "height_over_those_Å": 1.45, "Bader_charge_e": -0.87, "Löwdin_charge_e": -0.48, "F–Si": {"length_Å": 1.581, "ICOHP_eV": -8.96, "ICOBI": 0.66}}], "lowest_and_highest_added_atom_over_the_starting_top_Å": [-0.54, -0.54], "mean_distance_to_the_nearest_like_added_atom_Å": {"F": 12.86}, "the_surface's_atoms": [{"atoms": "1 Si, bonded to 1 F of the added atoms", "rise_Å": -0.04, "Bader_charge_e": [3.35, 3.37], "change_of_Löwdin_charge_e": 0.07, "back_bonds_an_atom": {"before": 3.0, "kept": 3.0}, "kept_back_bonds": {"to": "O", "length_Å": [1.617, 1.607], "ICOHP_eV": [-9.0, -9.18], "ICOBI": [0.752, 0.774]}}], "broken_back_bonds_in_the_cell": 0}, "levels_eV": {"about": "The edges are the highest filled and lowest empty levels on the mesh, from the vacuum over the top face. The whole slab's are often states of its untreated back. They are a thin slab's, which may be surface states, and aren't the bulk's ionisation energy or electron affinity.", "edges": {"r²SCAN+rVV10": {"before": {"whole_slab": [-8.3, -1.58]}, "after": {"whole_slab": [-8.27, -1.61]}}, "HSE06": {"before": {"whole_slab": [-9.16, -1.4]}, "after": {"whole_slab": [-9.18, -1.43]}}}, "rise_of_the_vacuum_level_over_the_held_atoms'_potential": {"r²SCAN+rVV10": 0.07, "RPBE": 0.06, "rev-vdW-DF2": 0.06, "HSE06": 0.07}}, "other_structures": {"others_that_r²SCAN+rVV10_relaxed_to_within_0.01_to_0.2_eV_a_cell": 6, "some_with_other_sites_or_bonds (which needn't be the next lowest)": [{"r²SCAN+rVV10_energy_above_this_one_eV_a_cell": 0.5, "added_atoms": "1 F bonded to 1 Si, with at least one of those over 0.6 Å above it. Broken bonds of the surface's own: 0."}]}, "structure": {"about": "Relaxed in r²SCAN+rVV10, in Cartesian Å, and without its 52 deepest atoms.", "cell": [[12.857, 0.0, 0.0], [-2.052, 12.692, 0.0], [0.0, 0.0, 28.0]], "added": ["F 8.71 4.85 9.79"], "others": ["H 9.07 7.87 10.63", "H 5.04 10.65 10.35", "H 3.32 1.08 10.29", "H -0.64 4.27 10.29", "O -0.45 5.21 10.24", "O 8.43 8.45 10.22", "H 6.09 8.05 10.20", "H 0.62 1.84 10.19", "H 2.37 11.29 10.18", "O 4.65 11.52 10.17", "O 2.99 1.98 10.16", "O 5.20 8.12 9.83", "O -0.27 1.82 9.83", "O 1.47 11.35 9.81", "O 10.05 10.11 8.84", "O 4.61 3.70 8.84", "O 8.35 0.51 8.83", "O 0.91 6.95 8.83", "Si -0.33 5.90 8.79", "Si 8.78 9.11 8.77", "Si 3.33 2.71 8.75", "Si 5.01 12.22 8.75", "O 11.18 6.74 8.44", "O 7.44 9.94 8.39", "O 2.03 3.58 8.38", "O 5.76 0.41 8.38", "Si 4.98 7.43 8.37", "Si 12.41 1.13 8.36", "Si 1.25 10.65 8.36", "Si 8.62 4.24 8.34", "O 9.49 2.89 8.30", "O 5.80 6.04 8.27", "O -1.65 12.45 8.26", "O 2.09 9.27 8.26", "O -0.29 10.27 8.12", "O 3.43 7.08 8.11", "O 10.87 0.73 8.11", "O 7.10 3.83 8.01", "Si 9.39 1.32 7.89", "Si 11.09 10.89 7.88", "Si 1.96 7.71 7.88", "Si 5.63 4.49 7.86", "O 9.02 7.96 7.65", "O -0.15 4.79 7.62", "O 5.24 11.09 7.61", "O 3.57 1.60 7.60", "O 9.20 5.34 7.32", "Si 10.02 6.74 7.31", "Si 6.28 9.90 7.27", "Si 0.86 3.58 7.27", "Si 4.60 0.40 7.26", "O 5.53 8.47 7.24", "O 0.07 2.17 7.23", "O 1.77 11.67 7.21", "O 10.60 10.67 6.35", "O 8.91 1.15 6.35", "O 1.47 7.49 6.35", "O 5.13 4.32 6.34"]}, "run_times": ["r²SCAN+rVV10 relaxation of the starting surface in our DFT code, with other functionals' single points (112 atoms): 327 s on 16 vCPUs (AMD EPYC).", "r²SCAN+rVV10 relaxations of a gas in our DFT code, with other functionals' single points, 5 runs (2 to 3 atoms): 29 to 1,851 s each on 8 vCPUs (AMD EPYC).", "r²SCAN+rVV10 relaxations with the treatment undone, in our DFT code (112 atoms): 1,133 s on 16 vCPUs (Intel Xeon).", "HSE06 single points in our DFT code, from r²SCAN+rVV10's states (112 atoms): 36 s on one H100.", "basin hopping on the learned potentials PET-MAD-XS and PET-MAD-S (1.6), 2 runs (111 atoms): 1,551 to 1,703 s each on 16 vCPUs (AMD EPYC).", "r²SCAN+rVV10 relaxations of a coverage's candidates in our DFT code, with other functionals' single points (111 atoms): 3,540 s on 16 vCPUs (Intel Xeon).", "relaxations with a learned potential, and not DFT (111 atoms): 1 s on one shared H100.", "a look for atoms to remove, on the learned potential PET-MAD-S (1.6): 1 s on 16 vCPUs (Intel Xeon).", "HSE06 single points in our DFT code, from r²SCAN+rVV10's states (111 atoms): 39 s on one H200."]}